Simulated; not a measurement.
{"formula": "OsTe2", "space_group": "Pa-3", "property": "relaxed structure and ground state", "method": {"name": "rev-vdW-DF2", "program": "VASP 6.6.1", "in_general": "The crystal is relaxed with density functional theory in VASP, a plane-wave PAW code, using rev-vdW-DF2, a nonlocal van der Waals functional, with spin. DFT starts from a learned potential's guess (PET-MAD or PET-OMat) where that lies near the starting structure, and from the starting structure too where the guess goes far. A few collinear magnetic orders are tried wherever a moment survives, and the relaxation keeps the starting symmetry unless such an order lowers it. All this is at 0 K, for perfectly ordered crystals, without zero-point energy, spin–orbit coupling or a Hubbard U. VASP gives the energies, forces and stresses, and our own optimiser moves the atoms and the cell, with the stress corrected for the finite cutoff."}, "values": {"volume_Å3_per_atom": 22.37, "density_g_per_cm3": 11.02, "formation_energy_eV_per_atom": -0.053, "band_gap_eV": 0.0, "magnetic_order": "none"}, "structure": {"cell": {"a": 6.451}, "sites": [["Os", "4a", 0, 0, 0], ["Te", "8c", 0.3717, 0.3717, 0.3717]], "relaxed_in": "rev-vdW-DF2", "starting_structure": "a measured one from the Crystallography Open Database", "before_relaxation": {"space_group": "Pa-3", "cell": {"a": 6.397}, "sites": [["Os", "4a", 0, 0, 0], ["Te", "8c", 0.3729, 0.3729, 0.3729]]}}, "measured": ["Measured at an unlisted temperature: a = 6.397 Å (Stingl et al., Zeitschrift für Kristallographie 202, 163, 1992; COD 8104490). The relaxed volume is 2.5% larger. In the measured cell, the relaxed fractional coordinates put every atom within 0.02 Å of its measured place."], "notes_on_the_results": {"notes": ["Relaxed OsTe₂: space group Pa-3, 12 atoms in the primitive cell, 22.37 Å³ per atom, 11.02 g/cm³", "Neighbours: Os has 6 Te at 2.67 Å [OsTe₆ octahedron, angles 84 to 96°]. Te has 3 Os at 2.67 Å and 1 Te at 2.87 Å.", "Formation energy: −0.053 eV per atom, from hcp Os (space group P6_3/mmc) and trigonal Te (space group P3_121).", "Magnetism: no moments. No lower state came from starting with parallel spins.", "Band gap (rev-vdW-DF2): none, as the valence and conduction bands overlap, by at least 0.19 eV. The density of states at the Fermi level, averaged over about 0.1 eV, is 0.06 per eV per atom."]}, "run_times": {"this_calculation": ["VASP, rev-vdW-DF2 single point, 4 runs (12 atoms): from 30 s (3×3×3 k-mesh, spin-polarised, light settings) to 75 s (250 k-points) on 16 vCPUs, summing to 3.2 min.", "The learned potential PET-OMat, finite-difference Hessian to precondition DFT's relaxation (12 atoms): 8 s on 4 vCPUs (AMD EPYC).", "VASP, rev-vdW-DF2 relaxation (12 atoms, 5×5×5 k-mesh, 3 steps): 2.1 min on 16 vCPUs (Intel Xeon).", "VASP, rev-vdW-DF2 single point with band energies (12 atoms, 250 k-points, bands at 135 k-points): 5.3 min on 16 vCPUs (Intel Xeon).", "Together these used 2.8 vCPU-hours."]}}